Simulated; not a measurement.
{"material": "Nb₄N₅ on AlGaN₂(0001)", "family": "contacts to nitride semiconductors", "design": {"semiconductor": "AlGaN2", "face": "(0001)", "contact": "Nb4N5"}, "name": "Nb₄N₅ on AlGaN₂(0001)", "semiconductor": "AlGaN2", "semiconductor_face": "(0001)", "contact": "Nb4N5", "contact_structure": "relaxed from COD 1539323", "contact_space_group": "I4/m", "spin": "none, so any magnetic order is left out", "terminating_element": null, "segregated_element": null, "method": "Periodic cells of alternating semiconductor and contact, each with two interfaces and its own orientation of the contact, which takes the strain. The learned potential PET-MAD chose each cell's endings and arrangement. Our DFT code then relaxed all but the semiconductor's middle in r²SCAN (PAW, 480 eV). A barrier joins r²SCAN's Fermi level to the bulk's HSE06 band edges through the electrostatic potential in that middle, with spin–orbit coupling in the valence edge. It is the named face's, and the interface energy is the mean of that face's and the opposite one's. The interface energy is against the bulk semiconductor and the strained contact, whose strain energy is the learned potential's, at the chemical potentials given, which are in the middle of any range that is left free, and against the pure element for any added atoms. That with no reservoir has each cell at the potentials that favour it least, of those that the two crystals allow with the difference between the two mixed elements held as given. A relaxation has settled once its forces are under 0.12 eV/Å and the next step promises under 0.03 eV, or once they are under 0.35 eV/Å and two steps have gained under 0.03 eV.", "check_against_measurements": {"summary": "This method failed its comparison with measurements on such contacts. Against published electron barriers of 13 contacts on GaN and AlN, it was 1.16 eV off (root mean square), though studies of n-type and p-type layers differ by more than that among themselves. Within one study, the difference between two contacts was 1.00 eV off, which is worse than the 0.42 eV of predicting none. AlGaN₂, BN, most compounds and interface energies are unchecked. That comparison came before the search was made to favour stoichiometric faces, and a rerun of most of its cases was still worse than predicting none. The calculated gaps of GaN and AlN are 3.15 and 5.61 eV, against a measured 3.43 (Liu et al., MRS Proceedings) and 6.02 (Physical Review B 82, 075208, 2010). So these values are this method's, and aren't known to be a real contact's.", "properties": {}}, "notes": ["across this face the ordered alloy is a stack of pure planes, and each face is tried with only three of its four endings, so which parent compound's layer the contact meets, and a surplus of up to a plane, needn't be a preference", "on this polar face the barrier is rough, as the potential's slope in the semiconductor's middle is followed in a straight line to the face", "every interface is clean and at 0 K; the search lets the outer 3 to 4 Å of each crystal mix, which for a reactive metal can take up most or all of the contact, as that may be only 11 Å thick", "the search is short and can miss the lowest arrangement, and the barriers have no image lowering or band bending", "the k-mesh is shifted to leave out the zone's centre, so states at a band's very edge aren't sampled; a negative barrier means that the Fermi level lies in the band, and its size is rough", "VASP supplied the band edges' small steps from the k-mesh to the true extrema, and the spin–orbit shift", "the two mixed elements' chemical potentials differ as the energies of formation of AlN and GaN do, or as nearly as the contact allows", "AlGaN₂ is an ordered crystal, which stands for the alloy with equal parts", "the search could add or remove outer atoms, so the element that meets the contact needn't be the one that usually ends this face"], "electron_barrier_eV": 1.68, "hole_barrier_eV": 2.5, "hse06_band_gap_eV": 4.18, "interface_energy_J_per_m2": 1.08, "interface_energy_with_no_reservoir_J_per_m2": 1.11, "values_are": "means over the cells", "cells_without_a_result": 0, "barrier_standard_error_eV": 0.19, "barrier_standard_error_is": "from the 0.27 eV by which such a contact's cells usually scatter", "chemical_potentials_against_the_elements_eV": {"Al": -2.6, "Ga": -0.65, "N": -0.65, "Nb": -1.97}, "cells": [{"contact_face": "(211)", "contact_strains_percent": [3.4, 2.2], "area_angstrom2": 42.8, "formula": "Al24Ga25N75Nb21", "electron_barrier_eV": 1.72, "hole_barrier_eV": 2.46, "interface_energy_J_per_m2": 1.08, "rough_electron_barrier_at_the_opposite_face_eV": 2.14, "k_mesh": [6, 4, 1], "largest_force_eV_per_angstrom": 0.071, "relaxation_settled": true, "thickest_mixed_layer_angstrom": 0.0, "contact_atoms": 51, "contact_atoms_over_3.6_angstrom_from_the_semiconductors": 28, "structure_from_the_learned_potential": {"lattice_angstrom": [[0.0, 5.448, 0.0], [-7.864, -2.724, 0.0], [2.906, 0.105, 37.846]], "species": ["N", "N", "N", "N", "N", "Nb", "Nb", "Nb", "Nb", "N", "N", "N", "N", "N", "Al", "Al", "Al", "Al", "N", "N", "N", "N", "N", "Ga", "Ga", "Ga", "Ga", "Ga", "N", "N", "N", "N", "N", "Al", "Al", "Al", "Al", "Al", "N", "N", "N", "N", "N", "Ga", "Ga", "Ga", "Ga", "Ga", "N", "N", "N", "N", "N", "Al", "Al", "Al", "Al", "Al", "N", "N", "N", "N", "N", "Ga", "Ga", "Ga", "Ga", "Ga", "N", "N", "N", "N", "N", "Al", "Al", "Al", "Al", "Al", "N", "N", "N", "N", "N", "Ga", "Ga", "Ga", "Ga", "Ga", "N", "N", "N", "N", "N", "Al", "Al", "Al", "Al", "Al", "N", "N", "N", "N", "N", "Ga", "Ga", "Ga", "Ga", "Ga", "N", "N", "N", "N", "N", "Nb", "Nb", "Nb", "Nb", "Nb", "N", "N", "N", "N", "N", "Nb", "Nb", "Nb", "Nb", "N", "N", "N", "N", "N", "Nb", "Nb", "Nb", "Nb", "N", "N", "N", "N", "N", "Nb", "Nb", "Nb", "Nb"], "cartesian_positions_angstrom": [[-4.67, 2.708, -15.73], [-6.227, -0.055, -15.757], [-7.702, 2.595, -15.716], [-1.479, 2.656, -15.682], [-2.955, -0.059, -15.732], [-3.083, 1.742, -14.714], [-4.721, -0.896, -14.708], [-7.769, -1.122, -14.53], [-1.255, 4.53, -14.516], [-6.093, -1.599, -13.249], [-0.077, 3.364, -13.231], [-1.658, 0.906, -13.239], [-3.093, 3.615, -13.117], [-4.608, 0.906, -13.109], [-6.284, 0.117, -12.419], [-4.799, 2.728, -12.439], [-3.082, -0.025, -12.334], [-1.553, 2.62, -12.325], [-6.286, 0.024, -10.571], [-4.723, 2.725, -10.585], [-3.136, -0.012, -10.515], [-1.584, 2.707, -10.513], [0.0, -0.0, -10.428], [-7.848, -0.95, -9.859], [-4.735, -0.909, -9.86], [-6.332, 1.84, -9.856], [-1.519, 4.551, -9.839], [-3.164, 1.818, -9.836], [-4.724, -0.916, -7.915], [-3.149, 1.812, -7.901], [-7.858, -0.887, -7.888], [-6.27, 1.809, -7.889], [-1.59, 4.53, -7.879], [0.002, 0.002, -7.345], [-3.149, -0.008, -7.316], [-1.568, 2.725, -7.312], [-4.72, 2.719, -7.309], [-6.291, 0.005, -7.312], [-6.288, -0.001, -5.422], [-3.151, -0.0, -5.427], [-4.717, 2.726, -5.423], [0.0, 0.001, -5.44], [-1.577, 2.721, -5.422], [-7.864, -0.911, -4.763], [-4.719, -0.907, -4.754], [-6.295, 1.818, -4.762], [-1.57, 4.542, -4.765], [-3.146, 1.815, -4.756], [-7.864, -0.908, -2.798], [-4.718, -0.908, -2.798], [-6.291, 1.816, -2.798], [-1.573, 4.54, -2.798], [-3.145, 1.816, -2.798], [-6.291, 0.0, -2.226], [-3.145, 0.0, -2.226], [-4.718, 2.724, -2.226], [0.0, 0.0, -2.226], [-1.573, 2.724, -2.226], [-6.291, 0.0, -0.334], [-3.145, 0.0, -0.334], [-4.718, 2.724, -0.334], [0.0, 0.0, -0.334], [-1.573, 2.724, -0.334], [-7.864, -0.908, 0.334], [-4.718, -0.908, 0.334], [-6.291, 1.816, 0.334], [-1.573, 4.54, 0.334], [-3.145, 1.816, 0.334], [-7.864, -0.908, 2.3], [-4.718, -0.908, 2.3], [-6.291, 1.816, 2.3], [-1.573, 4.54, 2.3], [-3.145, 1.816, 2.3], [-6.291, 0.0, 2.872], [-3.145, 0.0, 2.872], [-4.718, 2.724, 2.872], [0.0, 0.0, 2.872], [-1.573, 2.724, 2.872], [-6.292, 0.001, 4.771], [-3.146, 0.001, 4.771], [-4.72, 2.724, 4.771], [-0.002, 0.001, 4.771], [-1.573, 2.725, 4.771], [-7.864, -0.907, 5.427], [-4.719, -0.907, 5.425], [-6.293, 1.818, 5.426], [-1.574, 4.541, 5.427], [-3.146, 1.818, 5.425], [-3.145, 1.816, 7.398], [-4.718, -0.906, 7.397], [-6.291, 1.817, 7.399], [-1.572, 4.541, 7.401], [-0.001, 1.817, 7.4], [-4.718, 2.726, 7.952], [-3.146, 0.001, 7.956], [-6.291, 0.001, 7.955], [-1.573, 2.724, 7.959], [-7.863, -2.722, 7.96], [-4.717, 2.727, 9.858], [-3.147, 0.003, 9.862], [-6.29, 0.005, 9.861], [-1.573, 2.722, 9.869], [-0.003, 0.003, 9.87], [-7.855, -0.902, 10.497], [-6.286, 1.822, 10.493], [-4.719, -0.905, 10.496], [-1.578, 4.535, 10.492], [-3.154, 1.818, 10.495], [-4.701, -0.935, 12.436], [-6.294, 1.812, 12.449], [-1.594, 4.55, 12.462], [-7.859, -0.894, 12.47], [-3.12, 1.819, 12.466], [-7.78, 0.951, 13.52], [-1.574, 0.891, 13.374], [-4.748, 0.866, 13.61], [-6.244, -1.802, 13.592], [-3.226, 3.63, 13.578], [-3.077, 0.031, 14.735], [-0.076, -0.008, 14.789], [-6.27, -0.036, 14.8], [-4.7, 2.772, 14.786], [-1.562, 2.681, 14.764], [-6.243, 1.789, 15.905], [-7.825, -0.891, 16.047], [-1.733, 4.455, 16.098], [-3.205, 1.83, 16.028], [-1.6, 0.921, 17.182], [-7.858, 0.958, 17.187], [-3.216, 3.631, 17.242], [-6.328, -1.88, 17.223], [-4.775, 0.959, 17.286], [-3.177, -0.025, 18.353], [-4.713, 2.834, 18.42], [-6.481, -0.11, 18.486], [-0.117, 0.053, 18.459], [-6.371, 1.774, 19.592], [-4.77, -0.822, 19.651], [-0.088, 1.87, 19.651], [-3.309, 1.774, 19.674], [-1.694, 4.643, 19.725], [-0.09, 3.712, 20.905], [-1.59, 1.061, 20.845], [-3.355, 3.582, 20.937], [-4.886, 0.94, 20.982]]}, "structure_relaxed_in_r2scan": {"lattice_angstrom": [[0.0, 5.448, 0.0], [-7.864, -2.724, 0.0], [2.973, 0.144, 37.927]], "species": ["N", "N", "N", "N", "N", "Nb", "Nb", "Nb", "Nb", "N", "N", "N", "N", "N", "Al", "Al", "Al", "Al", "N", "N", "N", "N", "N", "Ga", "Ga", "Ga", "Ga", "Ga", "N", "N", "N", "N", "N", "Al", "Al", "Al", "Al", "Al", "N", "N", "N", "N", "N", "Ga", "Ga", "Ga", "Ga", "Ga", "N", "N", "N", "N", "N", "Al", "Al", "Al", "Al", "Al", "N", "N", "N", "N", "N", "Ga", "Ga", "Ga", "Ga", "Ga", "N", "N", "N", "N", "N", "Al", "Al", "Al", "Al", "Al", "N", "N", "N", "N", "N", "Ga", "Ga", "Ga", "Ga", "Ga", "N", "N", "N", "N", "N", "Al", "Al", "Al", "Al", "Al", "N", "N", "N", "N", "N", "Ga", "Ga", "Ga", "Ga", "Ga", "N", "N", "N", "N", "N", "Nb", "Nb", "Nb", "Nb", "Nb", "N", "N", "N", "N", "N", "Nb", "Nb", "Nb", "Nb", "N", "N", "N", "N", "N", "Nb", "Nb", "Nb", "Nb", "N", "N", "N", "N", "N", "Nb", "Nb", "Nb", "Nb"], "cartesian_positions_angstrom": [[-4.627, 2.707, -15.72], [-6.224, -0.052, -15.789], [-7.729, 2.565, -15.747], [-1.514, 2.696, -15.673], [-3.003, -0.195, -15.705], [-3.033, 1.654, -14.772], [-4.813, -0.971, -14.729], [-7.783, -1.109, -14.553], [-1.286, 4.633, -14.515], [-6.054, -1.581, -13.216], [-0.091, 3.362, -13.246], [-1.674, 0.893, -13.206], [-3.092, 3.609, -13.091], [-4.585, 0.917, -13.105], [-6.29, 0.151, -12.427], [-4.752, 2.724, -12.425], [-3.112, -0.04, -12.32], [-1.56, 2.636, -12.333], [-6.286, 0.03, -10.568], [-4.717, 2.724, -10.561], [-3.137, -0.012, -10.493], [-1.578, 2.709, -10.506], [0.002, 0.002, -10.426], [-7.845, -0.947, -9.868], [-4.74, -0.908, -9.858], [-6.329, 1.844, -9.856], [-1.517, 4.551, -9.84], [-3.156, 1.818, -9.831], [-4.724, -0.913, -7.908], [-3.146, 1.815, -7.892], [-7.857, -0.886, -7.886], [-6.269, 1.81, -7.881], [-1.588, 4.531, -7.872], [0.003, 0.004, -7.346], [-3.148, -0.007, -7.315], [-1.566, 2.726, -7.308], [-4.718, 2.722, -7.307], [-6.292, 0.005, -7.309], [-6.287, -0.001, -5.416], [-3.149, 0.001, -5.422], [-4.715, 2.728, -5.418], [0.002, 0.0, -5.435], [-1.574, 2.721, -5.415], [-7.862, -0.912, -4.763], [-4.717, -0.906, -4.755], [-6.293, 1.818, -4.764], [-1.57, 4.542, -4.766], [-3.145, 1.816, -4.757], [-7.864, -0.908, -2.798], [-4.718, -0.908, -2.798], [-6.291, 1.816, -2.798], [-1.573, 4.54, -2.798], [-3.145, 1.816, -2.798], [-6.291, 0.0, -2.226], [-3.145, 0.0, -2.226], [-4.718, 2.724, -2.226], [0.0, 0.0, -2.226], [-1.573, 2.724, -2.226], [-6.291, 0.0, -0.334], [-3.145, 0.0, -0.334], [-4.718, 2.724, -0.334], [0.0, 0.0, -0.334], [-1.573, 2.724, -0.334], [-7.864, -0.908, 0.334], [-4.718, -0.908, 0.334], [-6.291, 1.816, 0.334], [-1.573, 4.54, 0.334], [-3.145, 1.816, 0.334], [-7.864, -0.908, 2.3], [-4.718, -0.908, 2.3], [-6.291, 1.816, 2.3], [-1.573, 4.54, 2.3], [-3.145, 1.816, 2.3], [-6.291, 0.0, 2.872], [-3.145, 0.0, 2.872], [-4.718, 2.724, 2.872], [0.0, 0.0, 2.872], [-1.573, 2.724, 2.872], [-6.292, 0.001, 4.768], [-3.146, 0.001, 4.767], [-4.719, 2.726, 4.767], [-0.001, 0.002, 4.768], [-1.573, 2.725, 4.767], [-7.864, -0.907, 5.428], [-4.72, -0.907, 5.428], [-6.292, 1.818, 5.426], [-1.574, 4.542, 5.428], [-3.147, 1.817, 5.425], [-3.148, 1.818, 7.386], [-4.72, -0.906, 7.392], [-6.292, 1.819, 7.389], [-1.575, 4.542, 7.392], [-0.002, 1.818, 7.393], [-4.719, 2.725, 7.964], [-3.148, 0.006, 7.963], [-6.293, 0.005, 7.963], [-1.578, 2.725, 7.961], [-7.864, -2.723, 7.964], [-4.716, 2.722, 9.857], [-3.148, 0.008, 9.857], [-6.292, 0.008, 9.859], [-1.58, 2.722, 9.858], [-0.003, 0.002, 9.861], [-7.861, -0.9, 10.496], [-6.29, 1.826, 10.53], [-4.719, -0.909, 10.504], [-1.58, 4.534, 10.493], [-3.154, 1.819, 10.534], [-4.713, -0.939, 12.428], [-6.262, 1.817, 12.457], [-1.598, 4.552, 12.446], [-7.87, -0.907, 12.448], [-3.107, 1.82, 12.487], [-7.741, 0.887, 13.64], [-1.504, 0.805, 13.341], [-4.826, 0.827, 13.584], [-6.255, -1.737, 13.62], [-3.235, 3.571, 13.634], [-3.094, 0.038, 14.736], [-0.117, 0.025, 14.79], [-6.127, -0.106, 14.901], [-4.672, 2.714, 14.772], [-1.579, 2.683, 14.807], [-6.259, 1.787, 15.876], [-7.761, -0.782, 16.043], [-1.817, 4.502, 16.142], [-3.163, 1.72, 16.099], [-1.565, 0.938, 17.236], [-7.874, 1.01, 17.2], [-3.25, 3.6, 17.274], [-6.36, -1.901, 17.262], [-4.764, 0.981, 17.336], [-3.169, -0.053, 18.385], [-4.793, 2.886, 18.463], [-6.448, -0.082, 18.505], [-0.137, 0.004, 18.496], [-6.314, 1.789, 19.637], [-4.798, -0.845, 19.723], [-0.055, 1.847, 19.664], [-3.301, 1.778, 19.762], [-1.693, 4.638, 19.784], [-0.064, 3.65, 20.839], [-1.526, 1.101, 20.937], [-3.333, 3.611, 21.021], [-4.756, 0.815, 21.022]]}}, {"contact_face": "(211)", "contact_strains_percent": [3.4, 2.2], "area_angstrom2": 42.8, "formula": "Al24Ga25N75Nb21", "electron_barrier_eV": 1.64, "hole_barrier_eV": 2.54, "interface_energy_J_per_m2": 1.08, "rough_electron_barrier_at_the_opposite_face_eV": 2.2, "k_mesh": [6, 4, 1], "largest_force_eV_per_angstrom": 0.158, "relaxation_settled": true, "thickest_mixed_layer_angstrom": 0.0, "contact_atoms": 51, "contact_atoms_over_3.6_angstrom_from_the_semiconductors": 28, "structure_from_the_learned_potential": {"lattice_angstrom": [[0.0, 5.448, 0.0], [-7.864, -2.724, 0.0], [-2.893, -1.932, 37.836]], "species": ["N", "N", "N", "N", "N", "Nb", "Nb", "Nb", "Nb", "N", "N", "N", "N", "N", "Al", "Al", "Al", "Al", "N", "N", "N", "N", "N", "Ga", "Ga", "Ga", "Ga", "Ga", "N", "N", "N", "N", "N", "Al", "Al", "Al", "Al", "Al", "N", "N", "N", "N", "N", "Ga", "Ga", "Ga", "Ga", "Ga", "N", "N", "N", "N", "N", "Al", "Al", "Al", "Al", "Al", "N", "N", "N", "N", "N", "Ga", "Ga", "Ga", "Ga", "Ga", "N", "N", "N", "N", "N", "Al", "Al", "Al", "Al", "Al", "N", "N", "N", "N", "N", "Ga", "Ga", "Ga", "Ga", "Ga", "N", "N", "N", "N", "N", "Al", "Al", "Al", "Al", "Al", "N", "N", "N", "N", "N", "Ga", "Ga", "Ga", "Ga", "Ga", "N", "N", "N", "N", "N", "Nb", "Nb", "Nb", "Nb", "Nb", "N", "N", "N", "N", "N", "Nb", "Nb", "Nb", "Nb", "N", "N", "N", "N", "N", "Nb", "Nb", "Nb", "Nb", "N", "N", "N", "N", "N", "Nb", "Nb", "Nb", "Nb"], "cartesian_positions_angstrom": [[-3.206, 0.009, -15.729], [-1.646, 2.763, -15.751], [-0.177, 0.122, -15.707], [-6.388, 0.052, -15.67], [-4.927, 2.766, -15.728], [-4.788, 0.978, -14.715], [-3.157, 3.604, -14.703], [-0.124, 3.843, -14.527], [-6.626, -1.815, -14.505], [-1.776, 4.318, -13.248], [-7.794, -0.647, -13.222], [-6.214, 1.816, -13.233], [-4.782, -0.893, -13.109], [-3.264, 1.819, -13.102], [-1.587, 2.601, -12.416], [-3.076, -0.009, -12.44], [-4.793, 2.749, -12.325], [-6.323, 0.11, -12.317], [-1.581, 2.697, -10.572], [-3.144, -0.007, -10.587], [-4.727, 2.73, -10.505], [-6.28, 0.024, -10.504], [0.003, 0.001, -10.428], [-1.529, 4.542, -9.894], [-0.005, 1.772, -9.859], [-3.141, 1.805, -9.853], [-4.709, -0.892, -9.837], [-6.342, 1.85, -9.816], [-3.143, 1.808, -7.909], [-4.716, -0.908, -7.899], [-1.595, 4.528, -7.906], [-0.001, 1.836, -7.887], [-6.273, 1.811, -7.865], [-0.008, 0.001, -7.347], [-3.14, -0.007, -7.314], [-1.571, 2.729, -7.317], [-4.714, 2.72, -7.31], [-6.294, 0.001, -7.307], [-6.29, -0.004, -5.418], [-3.146, 0.003, -5.425], [-4.715, 2.727, -5.422], [-0.005, -0.001, -5.44], [-1.577, 2.723, -5.424], [-7.866, -0.913, -4.764], [-4.717, -0.906, -4.756], [-6.296, 1.818, -4.766], [-1.571, 4.541, -4.763], [-3.145, 1.817, -4.757], [-7.864, -0.908, -2.798], [-4.718, -0.908, -2.798], [-6.291, 1.816, -2.798], [-1.573, 4.54, -2.798], [-3.145, 1.816, -2.798], [-6.291, 0.0, -2.226], [-3.145, 0.0, -2.226], [-4.718, 2.724, -2.226], [0.0, 0.0, -2.226], [-1.573, 2.724, -2.226], [-6.291, 0.0, -0.334], [-3.145, 0.0, -0.334], [-4.718, 2.724, -0.334], [0.0, 0.0, -0.334], [-1.573, 2.724, -0.334], [-7.864, -0.908, 0.334], [-4.718, -0.908, 0.334], [-6.291, 1.816, 0.334], [-1.573, 4.54, 0.334], [-3.145, 1.816, 0.334], [-7.864, -0.908, 2.3], [-4.718, -0.908, 2.3], [-6.291, 1.816, 2.3], [-1.573, 4.54, 2.3], [-3.145, 1.816, 2.3], [-6.291, 0.0, 2.872], [-3.145, 0.0, 2.872], [-4.718, 2.724, 2.872], [0.0, 0.0, 2.872], [-1.573, 2.724, 2.872], [-6.292, 0.001, 4.771], [-3.147, 0.001, 4.771], [-4.72, 2.725, 4.772], [-0.001, 0.001, 4.772], [-1.574, 2.725, 4.771], [-7.864, -0.907, 5.424], [-4.719, -0.906, 5.424], [-6.292, 1.817, 5.424], [-1.573, 4.541, 5.423], [-3.146, 1.817, 5.423], [-3.144, 1.817, 7.398], [-4.718, -0.906, 7.4], [-1.572, 4.541, 7.398], [-7.863, -0.908, 7.4], [-6.291, 1.816, 7.4], [-1.572, 2.726, 7.953], [-4.717, 2.726, 7.951], [-3.144, 0.001, 7.953], [-0.0, 0.0, 7.955], [-6.291, 0.0, 7.958], [-1.574, 2.726, 9.858], [-4.716, 2.728, 9.856], [-3.143, 0.002, 9.86], [-7.866, 2.725, 9.865], [-6.293, 0.001, 9.867], [-0.01, 1.815, 10.495], [-1.574, 4.539, 10.504], [-6.287, 1.827, 10.487], [-3.146, 1.818, 10.495], [-4.709, -0.907, 10.49], [-3.156, 1.842, 12.436], [-1.574, 4.538, 12.456], [-4.732, -0.916, 12.46], [-6.258, 1.804, 12.454], [-0.015, 1.812, 12.465], [-0.051, 5.436, 13.585], [-6.283, 0.025, 13.355], [-1.614, 2.731, 13.571], [-4.651, 2.722, 13.577], [-3.087, 0.038, 13.598], [-4.786, 0.856, 14.722], [-7.791, 0.882, 14.792], [-1.642, 0.956, 14.806], [-3.158, 3.597, 14.772], [-6.279, -1.763, 14.749], [-1.601, 4.564, 15.913], [-0.044, 1.714, 15.998], [-6.152, 1.886, 16.066], [-4.664, -0.95, 16.031], [-6.278, -0.01, 17.168], [-7.849, 2.657, 17.212], [-4.658, 2.702, 17.232], [-1.492, 2.774, 17.23], [-3.088, -0.078, 17.281], [-4.679, 0.914, 18.345], [-3.167, 3.49, 18.409], [-1.383, 0.996, 18.486], [-7.754, 0.865, 18.49], [-1.497, 4.552, 19.595], [-3.082, 1.712, 19.648], [-7.779, -0.977, 19.645], [-4.549, -0.887, 19.666], [-6.152, 1.708, 19.713], [-7.765, -2.84, 20.897], [-6.275, -0.164, 20.835], [-4.507, 2.748, 20.93], [-2.974, -0.05, 20.974]]}, "structure_relaxed_in_r2scan": {"lattice_angstrom": [[0.0, 5.448, 0.0], [-7.864, -2.724, 0.0], [-2.962, -1.937, 37.914]], "species": ["N", "N", "N", "N", "N", "Nb", "Nb", "Nb", "Nb", "N", "N", "N", "N", "N", "Al", "Al", "Al", "Al", "N", "N", "N", "N", "N", "Ga", "Ga", "Ga", "Ga", "Ga", "N", "N", "N", "N", "N", "Al", "Al", "Al", "Al", "Al", "N", "N", "N", "N", "N", "Ga", "Ga", "Ga", "Ga", "Ga", "N", "N", "N", "N", "N", "Al", "Al", "Al", "Al", "Al", "N", "N", "N", "N", "N", "Ga", "Ga", "Ga", "Ga", "Ga", "N", "N", "N", "N", "N", "Al", "Al", "Al", "Al", "Al", "N", "N", "N", "N", "N", "Ga", "Ga", "Ga", "Ga", "Ga", "N", "N", "N", "N", "N", "Al", "Al", "Al", "Al", "Al", "N", "N", "N", "N", "N", "Ga", "Ga", "Ga", "Ga", "Ga", "N", "N", "N", "N", "N", "Nb", "Nb", "Nb", "Nb", "Nb", "N", "N", "N", "N", "N", "Nb", "Nb", "Nb", "Nb", "N", "N", "N", "N", "N", "Nb", "Nb", "Nb", "Nb", "N", "N", "N", "N", "N", "Nb", "Nb", "Nb", "Nb"], "cartesian_positions_angstrom": [[-3.226, 0.004, -15.722], [-1.638, 2.79, -15.781], [-0.153, 0.157, -15.744], [-6.365, 0.038, -15.654], [-4.909, 2.944, -15.668], [-4.821, 1.069, -14.748], [-3.088, 3.668, -14.734], [-0.084, 3.84, -14.55], [-6.596, -1.9, -14.498], [-1.814, 4.296, -13.226], [-7.778, -0.63, -13.236], [-6.202, 1.842, -13.195], [-4.783, -0.882, -13.083], [-3.29, 1.806, -13.102], [-1.582, 2.575, -12.427], [-3.115, -0.01, -12.429], [-4.765, 2.768, -12.306], [-6.314, 0.102, -12.32], [-1.577, 2.693, -10.57], [-3.144, -0.003, -10.565], [-4.722, 2.736, -10.48], [-6.282, 0.025, -10.494], [0.006, 0.002, -10.431], [-1.528, 4.54, -9.902], [-0.003, 1.774, -9.86], [-3.135, 1.807, -9.845], [-4.711, -0.887, -9.826], [-6.34, 1.85, -9.814], [-3.14, 1.81, -7.898], [-4.716, -0.903, -7.885], [-1.592, 4.529, -7.904], [-0.002, 1.836, -7.881], [-6.274, 1.812, -7.856], [-0.007, 0.001, -7.346], [-3.137, -0.006, -7.311], [-1.569, 2.731, -7.313], [-4.713, 2.722, -7.309], [-6.296, 0.003, -7.303], [-6.288, -0.003, -5.411], [-3.146, 0.003, -5.419], [-4.713, 2.727, -5.419], [-0.003, 0.0, -5.434], [-1.576, 2.724, -5.418], [-7.865, -0.912, -4.765], [-4.716, -0.907, -4.756], [-6.294, 1.819, -4.767], [-1.57, 4.541, -4.764], [-3.144, 1.817, -4.757], [-7.864, -0.908, -2.798], [-4.718, -0.908, -2.798], [-6.291, 1.816, -2.798], [-1.573, 4.54, -2.798], [-3.145, 1.816, -2.798], [-6.291, 0.0, -2.226], [-3.145, 0.0, -2.226], [-4.718, 2.724, -2.226], [0.0, 0.0, -2.226], [-1.573, 2.724, -2.226], [-6.291, 0.0, -0.334], [-3.145, 0.0, -0.334], [-4.718, 2.724, -0.334], [0.0, 0.0, -0.334], [-1.573, 2.724, -0.334], [-7.864, -0.908, 0.334], [-4.718, -0.908, 0.334], [-6.291, 1.816, 0.334], [-1.573, 4.54, 0.334], [-3.145, 1.816, 0.334], [-7.864, -0.908, 2.3], [-4.718, -0.908, 2.3], [-6.291, 1.816, 2.3], [-1.573, 4.54, 2.3], [-3.145, 1.816, 2.3], [-6.291, 0.0, 2.872], [-3.145, 0.0, 2.872], [-4.718, 2.724, 2.872], [0.0, 0.0, 2.872], [-1.573, 2.724, 2.872], [-6.291, 0.002, 4.768], [-3.146, 0.002, 4.766], [-4.718, 2.726, 4.768], [0.0, 0.0, 4.768], [-1.573, 2.725, 4.768], [-7.863, -0.907, 5.425], [-4.717, -0.906, 5.426], [-6.29, 1.817, 5.426], [-1.574, 4.542, 5.425], [-3.146, 1.817, 5.427], [-3.145, 1.817, 7.391], [-4.718, -0.906, 7.389], [-1.572, 4.542, 7.389], [-7.861, -0.902, 7.389], [-6.295, 1.82, 7.392], [-1.573, 2.727, 7.958], [-4.718, 2.728, 7.956], [-3.146, 0.001, 7.964], [-0.004, 0.005, 7.96], [-6.287, 0.003, 7.964], [-1.573, 2.724, 9.851], [-4.714, 2.738, 9.852], [-3.146, 0.001, 9.861], [-7.869, 2.723, 9.858], [-6.287, 0.007, 9.863], [-0.006, 1.814, 10.498], [-1.576, 4.532, 10.527], [-6.285, 1.837, 10.49], [-3.146, 1.821, 10.509], [-4.712, -0.903, 10.532], [-3.157, 1.861, 12.436], [-1.607, 4.553, 12.454], [-4.751, -0.895, 12.489], [-6.275, 1.835, 12.442], [-0.005, 1.828, 12.448], [-0.125, 5.501, 13.639], [-6.353, 0.136, 13.327], [-1.598, 2.668, 13.633], [-4.624, 2.814, 13.645], [-3.022, 0.098, 13.565], [-4.782, 0.881, 14.733], [-7.731, 0.906, 14.786], [-1.752, 1.018, 14.9], [-3.207, 3.677, 14.783], [-6.285, -1.761, 14.798], [-1.601, 4.57, 15.88], [-0.098, 1.694, 15.999], [-6.07, 1.88, 16.149], [-4.717, -0.786, 16.115], [-6.303, -0.018, 17.24], [-7.874, 2.661, 17.208], [-4.622, 2.782, 17.272], [-1.481, 2.816, 17.265], [-3.105, -0.061, 17.333], [-4.704, 0.992, 18.386], [-3.091, 3.501, 18.458], [-1.422, 1.023, 18.548], [-7.708, 0.925, 18.486], [-1.544, 4.59, 19.63], [-3.066, 1.771, 19.719], [-7.819, -0.894, 19.677], [-4.556, -0.846, 19.755], [-6.188, 1.75, 19.797], [-7.814, -2.682, 20.86], [-6.332, -0.158, 20.981], [-4.52, 2.77, 20.982], [-3.094, 0.085, 21.022]]}}], "run_times": ["structure search with the learned potential PET-MAD, 8 runs (127 to 190 atoms): 420 to 723 s each on 16 vCPUs (AMD EPYC, Intel Xeon).", "r²SCAN relaxation in our DFT code, 2 runs (145 atoms): 403 to 487 s each on 16 vCPUs (Intel Xeon).", "r²SCAN single point in our DFT code (145 atoms): 669 s on 16 vCPUs (Intel Xeon).", "r²SCAN single point in our DFT code (145 atoms): 172 s on 16 vCPUs (Intel Xeon)."]}